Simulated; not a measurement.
{"formula": "Ta4AuC3", "space_group": "P6_3/mmc", "property": "optical response and colour of a metal", "method": {"name": "r²SCAN", "program": "dft", "known_error": "In our tests on 21 metals, its reflectance near 633 nm missed the measured one by 4 percentage points in the median, but by 19 to 28 in copper, TiN and AuAl₂, and in an earlier test by 38 in VN."}, "notes": ["The spectrum is that of independent particles, without local fields or spin–orbit coupling. The free electrons' damping isn't calculated, but taken as 0.1 eV. The transitions between bands are smeared by 0.1 eV, and their lifetimes, which would smooth peaks and dips, are left out.", "A reflectance is a flat surface's at normal incidence, and the colour is that of its mirror reflection in daylight. They and ε are means over polarisations. The film is free-standing and has that mean ε, and the sunlight is AM1.5G. The sphere is far smaller than the wavelength, and a value for a range is a mean over photon energy.", "The lowest plasmon is taken as the first energy at which ε₁ rises through zero with an ε₂ under 2, or under 5 if that zero is sharp. The strongest peak of energy loss can lie far higher. Over 8 eV ε₁ often grazes zero, so the plasmon can be many eV wide, and another zero could have counted. Its energy hasn't been tested against measurement."], "structure": {"cell": {"a": 3.135, "c": 24.3}, "sites": [["Ta", "4e", 0, 0, 0.1562], ["Ta", "4f", "1/3", "2/3", 0.0548], ["Au", "2c", "1/3", "2/3", 0.25], ["C", "2a", 0, 0, 0], ["C", "4f", "1/3", "2/3", 0.6077]], "relaxed_in": "r²SCAN", "starting_structure": "a calculated one from the Open Quantum Materials Database"}, "values": {"unscreened_plasma_energy_of_free_electrons_eV": 4.21, "least_unscreened_plasma_energy_over_polarisations_eV": 2.96, "polarisation_of_plasmon_and_onset": "across c", "lowest_plasmon_eV": 20.49, "interband_onset_eV": null, "reflectance_percent": {"450 nm": 55, "550 nm": 56, "633 nm": 55, "650 nm": 56}, "permittivity_at_633_nm": {"ε1": 1.2, "ε2": 22}, "interband_ε2": {"0.5 eV": 59, "0.75 eV": 45, "1 eV": 33, "1.25 eV": 39, "1.5 eV": 35, "2 eV": 22, "3 eV": 12, "5 eV": 10}, "colour_CIELAB": {"L*": 80, "a*": -1, "b*": 2, "C*": 2}, "sunlight_absorbed_by_an_opaque_piece_percent": 40, "daylight_through_a_10_nm_film_percent": 20, "width_of_hyperbolic_range_eV": 0.0, "absorption_of_a_small_sphere_in_water_um2_per_um3": {"400 to 700 nm": 15, "700 to 1350 nm": 3.9}, "mean_interband_ε2_from_800_to_2500_nm": 41}, "ground_state": {"method": "r²SCAN", "program": "dft", "energy_above_hull_meV_per_atom": 27, "magnetic_order": "none"}, "notes_on_the_results": {"notes": ["The free electrons' plasma energy is 4.21 eV (4.7 across c and 3.0 along c). The plasmon is given for light polarised across c, where the crystal conducts best. That polarisation's ε₁ first rises through zero at 1.02 eV, but with an ε₂ of 37 that is too damped to count as a plasmon. The lowest zero that is sharp, or has little loss, is the plasmon at 20.49 eV.", "For light polarised across c, the ε₂ of the transitions between bands is already over 1 at 0.3 eV, the lowest energy that is looked at, so no onset is given. A clear window, in which it stays under 1 just above the plasmon, is looked for only where the plasmon lies under 5 eV.", "At 633 nm, by axis, ε is −2.5 + 20i across c and 8.6 + 26i along c.", "The absorption of a small sphere of it in water has no strong, clear peak between 0.5 and 5 eV, but rises to 42 μm² per μm³ by 5 eV. The sphere's plasmon needs ε₁ near −3.5 and a small ε₂.", "From 1.32 eV to 2.35 eV, ε₁ is negative for one polarisation and positive for another, and that is the widest of several such stretches. But to count as hyperbolic it has to be larger in size than ε₂ in both, and no such range is 0.05 eV wide. Within that stretch it comes nearest at 1.64 eV, where ε is −15 + 28i across c and 13 + 26i along c."]}, "run_times": {"this_property": ["r²SCAN single point with independent-particle optics (16 atoms, 392 k-points, 192 bands, k·p interpolation between the k-points): 67 s on 4 vCPUs (AMD EPYC)."]}}